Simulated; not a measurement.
{"formula": "Na3UO4", "space_group": "P2/c", "property": "refractive index and optical absorption", "method": {"name": "r²SCAN+U by independent particles, moved to HSE06's gap, without excitons, local fields, phonons or spin–orbit coupling", "program": "dft", "known_error": "We have no test on magnets, and in our tests on 54 other crystals with direct gaps over 1.2 eV, it missed the refractive index measured below the gap by 3% on average."}, "notes": ["In a magnet one shift for all transitions is crude, and those within an ion's own shell, which colour many such crystals, are missing. With uranium, spin–orbit coupling could lower the edge by anything from almost nothing to about 1.2 eV, and no value from this spectrum is corrected for that. If p, d or f levels of uranium form a band edge, spin–orbit coupling mixes them, which can brighten a weak or forbidden transition, though not one that parity forbids, and can shrink the spread between polarisations. r²SCAN+U misplaces the f levels of uranium, so the transitions from or to them are unreliable.", "Spin–orbit coupling, which is left out, splits a partly filled f shell, and may change the gap and this spectrum markedly.", "The onsets share the error of HSE06's gap. We have no test on such magnets, and in our tests on four magnetic dioxides of actinides HSE06 missed the measured gap by 0.3 eV on average.", "The remaining notes are on the crystal's structure and ground state.", "The ground state's moments on uranium are the spins alone, without the orbital moments that spin–orbit coupling brings. The real moments on uranium, and their order, may be quite different, or they may vanish.", "In our tests on UO₂, CeO₂ and CeF₃, the gap in r²SCAN+U was about 1 to 3 eV too narrow (against the measured gaps in Chen and Kaltsoyannis, J. Phys. Chem. C 126, 11426, 2022; Lukens et al., Chemical Science, 2023; and Itoh et al., Journal of Luminescence, 2009).", "With spin–orbit coupling a gap in r²SCAN+U is usually too narrow, so it needn't be nearer the real one than the gap without.", "r²SCAN+U can choose the wrong magnetic order, or give one to a crystal that really has none."], "caution": "The crystal's structure or ground state is in some doubt; see the notes after the results.", "values": {"refractive_index_at_long_wavelengths": 1.81, "electronic_permittivity": 3.27, "refractive_index_at_589_nm": 1.84, "refractive_index_at_589_nm_by_polarisation": {"at 10° from a": 1.77, "along b": 1.87, "nearly perpendicular to the ab plane": 1.88}, "birefringence_at_long_wavelengths": 0.103, "birefringence_at_589_nm": 0.111, "abbe_number": 35, "onset_of_direct_absorption_at_1_per_μm_eV": 4.83, "onset_above_band_gap_eV": 1.13, "onset_of_direct_absorption_at_10_per_μm_eV": 5.54, "direct_absorption_at_589_nm_per_μm": 0, "efficiency_of_an_ideal_solar_cell_0.5_μm_thick_by_direct_absorption_percent": 0.1}, "structure": {"cell": {"a": 5.836, "b": 6.75, "c": 5.906, "beta": 110.49}, "sites": [["Na", "2e", 0, 0.0957, 0.25], ["Na", "2e", 0, 0.6327, 0.25], ["Na", "2f", 0.5, 0.8771, 0.25], ["U", "2f", 0.5, 0.3605, 0.25], ["O", "4g", 0.2689, 0.15, 0.0332], ["O", "4g", 0.2924, 0.4026, 0.5049]], "relaxed_in": "r²SCAN+U (U = 1 eV on uranium)", "starting_structure": "a calculated one from the Alexandria database"}, "ground_state": {"method": "r²SCAN+U", "program": "dft", "energy_above_hull_meV_per_atom": 6, "magnetic_order": "antiferromagnetic"}, "notes_on_the_results": {"notes": ["Every transition is moved up by 1.34 eV, which makes the least direct gap 3.73 eV, as in HSE06. The band gap in HSE06 is 3.70 eV, and without phonons nothing is absorbed between the two.", "The transition across r²SCAN+U's least direct gap, at Γ, is forbidden or nearly so: its Kane energy 2|p|²/m is under 0.01 eV. No transition at that point up to 3.0 eV higher has a mean Kane energy of 1 eV.", "Direct absorption that is under 1 per μm, but can still matter in a thick piece, begins at the least direct gap of 3.73 eV.", "Some polarisation reaches 1 per μm at 4.01 eV, and each has done so by 4.87 eV. But they don't all reach it at once until 5.20 eV.", "Up to 11 eV, the mean ε₂, smoothed by 0.1 eV, has peaks of 4.1 at 7.6 eV, 3.7 at 9.5 eV and 3.8 at 10.7 eV.", "The remaining notes are on the crystal's structure and ground state.", "The crystal lies 6 meV per atom above another structure of this formula, one built by analogy with a form of Na₃NpO₄, in space group Fmmm."]}, "run_times": {"this_property": ["HSE06 single point with band energies, 2 runs (16 atoms, 36 k-points, bands at 6 k-points, spin-polarised): 2.5 to 4.1 min each on 16 vCPUs.", "PBEsol+U single point, 2 runs (16 atoms, 20 k-points, spin-polarised): 13 to 17 s each on 4 vCPUs (Intel Xeon).", "PBEsol+U search for the lowest filling of the orbitals (16 atoms, 20 k-points, spin-polarised, light settings): 23 s on 4 vCPUs (Intel Xeon).", "r²SCAN+U single point with independent-particle optics, 2 runs (16 atoms, 192 k-points, spin-polarised): 52 s (1 k-point for the optics, 48 empty bands) and 9.6 min (72 empty bands, k·p interpolation between the k-points) on 16 vCPUs (AMD EPYC).", "Together these used 4.6 vCPU-hours."]}}